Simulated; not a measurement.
{"material": "LaCu2Si2", "structure_type": "space group I4/mmm", "space_group": "I4/mmm (139)", "method": "Plane-wave PAW DFT, on a perfect, fully ordered crystal. r²SCAN, PBEsol and RPBE each relaxed it at 0 K within its space group, and searched its primitive cell for a lower electronic or magnetic state. Each keeps its own lattice. The main method is r²SCAN, whose lattice and moments any further method takes, with no such search. Spin–orbit coupling is left out unless it's named. The linearised Boltzmann equation was solved with harmonic phonons and their couplings from density-functional perturbation theory. It leaves out thermal expansion, anharmonicity, defects, and scattering by other electrons or by spins. A mean resistivity is that of the mean conductivity. A mean free path is the Fermi surface's ρλ over the resistivity, unless it's weighted by the current.", "lab_check": "This method missed its lab check. At room temperature the main method differed from the measured phonon-limited resistivities of 10 compounds by a factor of 1.6 on average (7 too low). Studies of one compound can differ by 70%. It differed from 16 less certain values, most of which include defects' resistance, by a factor of 1.9 on average (15 too low).", "conventional_cell_by_method": {"r²SCAN": {"a_A": 4.1509, "c_A": 9.8859}, "PBEsol": {"a_A": 4.1073, "c_A": 9.8252}, "RPBE": {"a_A": 4.1924, "c_A": 10.0475}}, "primitive_cell_in_r²SCAN": {"vectors_A": [[-2.0754, 2.0754, 4.943], [2.0754, -2.0754, 4.943], [2.0754, 2.0754, -4.943]], "fractional_sites": [["La", 0.0, 0.0, 0.0], ["Cu", 0.75, 0.25, 0.5], ["Cu", 0.25, 0.75, 0.5], ["Si", 0.3765, 0.3765, 0.0], ["Si", 0.6235, 0.6235, 0.0]]}, "by_method": {"r²SCAN": {"resistivity_uohm_cm": {"295 K": {"along a": 13.1, "along c": 12.3, "mean": 12.8}, "373 K": {"along a": 17.0, "along c": 15.9, "mean": 16.6}, "673 K": {"along a": 31.2, "along c": 29.4, "mean": 30.6}}, "at_295_K": {"mean_free_path_nm": {"along a": 12.5, "along c": 11.0}, "current_weighted_mean_free_path_nm": {"along a": 13.3, "along c": 12.0}}, "on_the_0_K_Fermi_surface": {"electron_phonon_coupling": 0.292, "transport_coupling": {"along a": 0.304, "along c": 0.299}, "log_mean_phonon_meV": 19.2, "squared_plasma_energy_eV2": {"along a": 24.7, "along c": 26.0}}}, "PBEsol": {"resistivity_uohm_cm": {"295 K": {"along a": 12.1, "along c": 11.6, "mean": 11.9}, "373 K": {"along a": 15.7, "along c": 15.0, "mean": 15.4}, "673 K": {"along a": 28.8, "along c": 27.5, "mean": 28.4}}, "at_295_K": {"mean_free_path_nm": {"along a": 13.2, "along c": 11.7}, "current_weighted_mean_free_path_nm": {"along a": 14.1, "along c": 12.9}}, "on_the_0_K_Fermi_surface": {"electron_phonon_coupling": 0.274, "transport_coupling": {"along a": 0.279, "along c": 0.279}, "log_mean_phonon_meV": 18.9, "squared_plasma_energy_eV2": {"along a": 24.2, "along c": 25.0}}}, "RPBE": {"resistivity_uohm_cm": {"295 K": {"along a": 12.5, "along c": 12.0, "mean": 12.3}, "373 K": {"along a": 16.3, "along c": 15.7, "mean": 16.1}, "673 K": {"along a": 30.7, "along c": 29.7, "mean": 30.4}}, "at_295_K": {"mean_free_path_nm": {"along a": 13.6, "along c": 12.4}, "current_weighted_mean_free_path_nm": {"along a": 14.4, "along c": 13.4}}, "on_the_0_K_Fermi_surface": {"electron_phonon_coupling": 0.24, "transport_coupling": {"along a": 0.252, "along c": 0.242}, "log_mean_phonon_meV": 18.7, "squared_plasma_energy_eV2": {"along a": 22.3, "along c": 22.5}}}, "r²SCAN with spin–orbit coupling": {"resistivity_uohm_cm": {"295 K": {"along a": 13.1, "along c": 12.3, "mean": 12.8}, "373 K": {"along a": 17.0, "along c": 16.0, "mean": 16.6}, "673 K": {"along a": 31.4, "along c": 29.5, "mean": 30.7}}, "at_295_K": {"mean_free_path_nm": {"along a": 12.5, "along c": 11.0}, "current_weighted_mean_free_path_nm": {"along a": 13.3, "along c": 12.0}}, "on_the_0_K_Fermi_surface": {"electron_phonon_coupling": 0.292, "transport_coupling": {"along a": 0.304, "along c": 0.299}, "log_mean_phonon_meV": 19.2, "squared_plasma_energy_eV2": {"along a": 24.7, "along c": 26.0}}}}, "mean_resistivity_at_295_K": {"range_across_methods_as_percent_of_their_mean": 7.2, "over_copper's_in_the_same_functional": {"r²SCAN": 7.72, "PBEsol": 7.36, "RPBE": 6.61, "r²SCAN with spin–orbit coupling": 7.74}}, "convergence_in_r²SCAN_at_295_K": {"meshes": {"electrons": [20, 20, 20], "phonons": [4, 4, 4], "scattering": [16, 16, 16]}, "compared_with": "only a scattering mesh of half the divisions", "largest_change_of_the_resistivity_along_an_axis_percent": -0.2}, "run_times": ["r²SCAN relaxation of the crystal, with a search for lower electronic states, in the DFT code (5 atoms): 200 s on 32 vCPUs (AMD EPYC).", "PBEsol relaxation of the crystal, with a search for lower electronic states, in the DFT code (5 atoms): 342 s on 32 vCPUs (AMD EPYC 9755).", "RPBE relaxation of the crystal, with a search for lower electronic states, in the DFT code (5 atoms): 275 s on 32 vCPUs (AMD EPYC 9755).", "r²SCAN phonons and phonon-limited resistivity, in the DFT code (5 atoms): 116 s on one H100.", "PBEsol phonons and phonon-limited resistivity, in the DFT code (5 atoms): 71 s on one H100.", "RPBE phonons and phonon-limited resistivity, in the DFT code (5 atoms): 79 s on one H100.", "r²SCAN with spin–orbit coupling phonons and phonon-limited resistivity, in the DFT code (5 atoms): 453 s on one H100.", "r²SCAN phonons and phonon-limited resistivity, in the DFT code (5 atoms): 2,879 s on 32 vCPUs (AMD EPYC 9755).", "PBEsol phonons and phonon-limited resistivity, in the DFT code (5 atoms): 997 s on 32 vCPUs (AMD EPYC).", "RPBE phonons and phonon-limited resistivity, in the DFT code (5 atoms): 1,278 s on 32 vCPUs (AMD EPYC 9755).", "r²SCAN with spin–orbit coupling phonons and phonon-limited resistivity, in the DFT code (5 atoms): 13,256 s on 32 vCPUs (AMD EPYC)."]}